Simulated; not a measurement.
{"formula": "IrS2", "space_group": "P-1", "property": "plasma frequency and Fermi velocity", "method": {"name": "r²SCAN+rVV10", "program": "The DFT code and BoltzTraP2 26.3.1", "known_error": "In our tests on 28 metals, its plasma frequencies missed the measured ones by 13% in the median and were mostly too high, most of all in the magnets Fe and FeSn, at 1.7 and 2.6 times the measured."}, "notes": ["BoltzTraP2 interpolated the bands from 2916 irreducible k-points. The sums over the Fermi surface are at 300 K, without spin–orbit coupling. The plasma frequency is Drude's, unscreened. All electrons are taken to have one mean free path λ, which isn't calculated. Correlations that make electrons heavier are left out.", "The remaining notes are on the crystal's structure and ground state.", "The ground state's two gaps alone don't show whether spin–orbit coupling has inverted the bands."], "caution": "Some of these results are doubtful; see the notes after them.", "structure": {"cell": {"a": 3.57, "b": 5.738, "c": 6.081, "alpha": 116.24, "beta": 102.2, "gamma": 96.04}, "sites": [["Ir", "2i", 0.1916, 0.2172, 0.4877], ["S", "2i", 0.1694, 0.4821, 0.2775], ["S", "2i", 0.4321, 0.0477, 0.7631]], "relaxed_in": "r²SCAN+rVV10", "starting_structure": "a calculated one from the Open Quantum Materials Database"}, "values": {"plasma_frequency_eV": 0.26, "rms_fermi_velocity_1e5_m_per_s": 1.69, "resistivity_times_mean_free_path_1e-16_ohm_m2": null, "lowest_plasma_frequency_eV": 0.16, "highest_plasma_frequency_eV": 0.31, "resistivity_times_mean_free_path_along_best_axis_1e-16_ohm_m2": null, "resistivity_times_mean_free_path_along_worst_axis_1e-16_ohm_m2": null}, "ground_state": {"method": "r²SCAN+rVV10", "program": "dft", "energy_above_hull_meV_per_atom": 111, "magnetic_order": "none"}, "notes_on_the_results": {"notes": ["The plasma frequency is 0.31 eV at 24° from a, 0.28 at 9° from [110] and 0.16 at 13° from the normal to the ab plane, with a root mean square of 0.26. On their own k-mesh, these sums have 0.016 states per eV and atom at the Fermi level.", "The resistivity times λ is 2600 × 10⁻¹⁶ Ω m² at 12° from the normal to the ab plane and 1100 across that direction, with a harmonic mean of 1300. A product of over 999 isn't given as a value, since it is only rough, and the k-mesh's noise can make it far too low.", "A plasma frequency under 0.2 eV may be mostly the k-mesh's noise.", "In this method it has few carriers, whose number rests on a slight overlap of the bands, so these figures are only rough.", "The remaining notes are on the crystal's structure and ground state.", "The crystal lies 111 meV per atom above another structure of this formula, a measured one (COD 1538595) in space group Pnma.", "The ground state's bands, in r²SCAN+rVV10, touch or overlap only slightly, and that functional can close a real gap."]}, "run_times": {"this_property": ["r²SCAN+rVV10 single point with band energies, 6 runs (6 atoms, 432 k-points): from 10 s (bands at 365 k-points) to 25 s (bands at 1,458 k-points) on 16 vCPUs (Intel Xeon), summing to 85 s.", "BoltzTraP2, band interpolation and Boltzmann transport, 3 runs (6 atoms, 2 bands): from 3 s (365 irreducible k-points) to 38 s (2,916 irreducible k-points) on 4 vCPUs (AMD EPYC), summing to 46 s.", "Together these used 26 vCPU-minutes."]}}